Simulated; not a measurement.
{"formula": "Ce3AlVS7", "space_group": "P6_3", "property": "a calculation that gave no result", "of": {"calculation": "magnetocrystalline anisotropy", "settings": {"functional": "r2SCAN", "self-consistent": false}}, "method": {"name": "magnetocrystalline anisotropy, for the crystal as relaxed in r²SCAN", "program": "dft"}, "notes": ["The remaining notes are on the crystal's structure and ground state.", "r²SCAN leaves the 4f electron of trivalent Ce at the Fermi level, which can make an insulator a metal. A partly filled 4f shell has several states in r²SCAN, and a calculation can end in one that is up to 0.1 eV per atom above the lowest.", "r²SCAN can choose the wrong magnetic order, or give one to a crystal that really has none."], "caution": "The crystal's structure or ground state is in some doubt; see the notes after the results.", "structure": {"cell": {"a": 10.044, "c": 6.147}, "sites": [["Ce", "6c", 0.1476, 0.3757, 0], ["Al", "2b", "1/3", "2/3", 0.4222], ["V", "2a", 0, 0, 0.3179], ["S", "2b", "1/3", "2/3", 0.7843], ["S", "6c", 0.0928, 0.2293, 0.5703], ["S", "6c", 0.0981, 0.5768, 0.2774]], "relaxed_in": "r²SCAN", "starting_structure": "a calculated one from the Materials Project"}, "ground_state": {"method": "r²SCAN", "program": "dft", "energy_above_hull_meV_per_atom": 0, "magnetic_order": "antiferromagnetic", "kind_of_order_is_decided_in_this_method": false}, "notes_on_the_results": {"notes": ["The anisotropy is not settled, since the spins' response to spin–orbit coupling comes out unstable. An unstable response may be the method's fault, or the calculated collinear order may be no minimum.", "The remaining notes are on the crystal's structure and ground state.", "The magnetic order is undecided, since the lowest states are too close to rank with confidence.", "Beside the open 4f shell of trivalent Ce, the gap in r²SCAN usually opens at the 4f levels, and one of this size was typically a third of HSE06's in our tests."]}, "run_times": {"this_calculation": ["r²SCAN single point with force-theorem magnetic anisotropy, stopped by an error, 3 runs (24 atoms, 36 k-points, spin-polarised): 7.3 to 13 min each on 16 vCPUs (AMD EPYC), summing to 29 min."]}}